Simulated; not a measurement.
{"formula": "Ba2Ag3In4Ga", "space_group": "P-4m2", "property": "electric field gradients and quadrupole couplings", "method": {"name": "r²SCAN", "program": "dft", "known_error": "In our tests on 74 crystals, 83 quadrupole couplings of various elements lay typically 10% from the measured ones, and within 25% four times in five, though small ones can be far off."}, "notes": ["The gradients are for atoms at rest. Vzz is the tensor's principal value of largest size. A coupling is the size of eQVzz/h, for the isotope's tabulated quadrupole moment Q (Stone, IAEA, INDC(NDS)-0833, 2021). A site's number counts its element's sites in the structure's order.", "Spin–orbit coupling is left out, which can move the gradients at and beside In. In our tests it moved some heavy elements' by next to nothing, and Bi's in Bi₂Se₃ by over half."], "structure": {"cell": {"a": 4.77, "c": 11.76}, "sites": [["Ba", "2g", 0, 0.5, 0.2444], ["Ag", "1a", 0, 0, 0], ["Ag", "2g", 0, 0.5, 0.6343], ["In", "1c", 0.5, 0.5, 0.5], ["In", "1d", 0, 0, 0.5], ["In", "2g", 0, 0.5, 0.8734], ["Ga", "1b", 0.5, 0.5, 0]], "relaxed_in": "r²SCAN", "starting_structure": "a calculated one from the Alexandria database"}, "values": {"sites": {"Ba": {"Vzz_1e21_V_per_m2": 3.27, "asymmetry": 0.68, "isotope": "137Ba", "quadrupole_coupling_size_MHz": 18.7, "highest_NQR_line_MHz": 10.0}, "Ag1": {"Vzz_1e21_V_per_m2": -1.81, "asymmetry": 0.0}, "Ag2": {"Vzz_1e21_V_per_m2": -1.93, "asymmetry": 0.26}, "In1": {"Vzz_1e21_V_per_m2": -6.07, "asymmetry": 0.0, "isotope": "115In", "quadrupole_coupling_size_MHz": 113, "highest_NQR_line_MHz": 18.9}, "In2": {"Vzz_1e21_V_per_m2": -5.35, "asymmetry": 0.0, "isotope": "115In", "quadrupole_coupling_size_MHz": 99.9, "highest_NQR_line_MHz": 16.6}, "In3": {"Vzz_1e21_V_per_m2": 1.81, "asymmetry": 0.31, "isotope": "115In", "quadrupole_coupling_size_MHz": 33.8, "highest_NQR_line_MHz": 5.59}, "Ga": {"Vzz_1e21_V_per_m2": -3.6, "asymmetry": 0.0, "Vzz_axis": "along c", "isotope": "69Ga", "quadrupole_coupling_size_MHz": 14.9, "highest_NQR_line_MHz": 7.44}}}, "ground_state": {"method": "r²SCAN", "program": "dft", "energy_above_hull_meV_per_atom": 38, "magnetic_order": "none"}, "notes_on_the_results": {"notes": ["By Löwdin's projections, Ga's p orbital along the axis of Vzz holds 0.76 electrons, and the two across it 0.72 each on average. These counts move charge from anions to cations, so they compare only between sites with like neighbours, and to about 0.03 electron. In our tests an imbalance of under 0.2 electron followed the gradient poorly.", "At Ba, Ag1, Ag2, In1, In2 and In3, a coarser mesh of k-points may change the gradient by up to a quarter, or by 0.04 × 10²¹ V/m² where it is small."]}, "run_times": {"this_property": ["r²SCAN single point with electric field gradients, 2 runs (10 atoms): 21 s (726 k-points) and 34 s (1,440 k-points) on 16 vCPUs (AMD EPYC).", "r²SCAN single point (10 atoms, 384 k-points): 49 s on 4 vCPUs (AMD EPYC).", "Together these used 18 vCPU-minutes."]}}